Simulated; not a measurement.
{"series": "Permittivity and gap: perovskite SrHfO₃ with 1 Y for Hf in 8 formula units, made neutral, in the lowest arrangement found, stress-free", "what_changes": "what makes it neutral", "about": "These values are gathered from the members' own records, and the series may have further members that aren't given here. A pair of members is compared in the methods that have both. The methods disagree on it if two put it in opposite orders, each by more than any stated margin, and it's otherwise too close to tell if one is within that margin. Signs are counted likewise. A percentage is null where the mean size is within the margin. Agreement between methods doesn't show that they're right.", "quantities": [{"quantity": "1000 over the mean static permittivity", "methods_and_checks": ["DFT in VASP at 0 K, in small ordered cells, from structures that the learned potential PET-MAD proposed. Each functional has its own relaxations. A ferroelectric cell's permittivity is that of one frozen domain. So a dopant or strain that makes it more polar can lower it here, and yet raise it at room temperature, by bringing the Curie point nearer. No such permittivity has a check against measurements. Of the checks against measurements that bear on such cells, r²SCAN+rVV10 passed 2 and missed 1, as the members' records say. It missed the check of changes with doping and alloying. A doped cell is one arrangement in one shape of cell, either of which can decide the sign of a change."], "members": [{"member": "1 F for O", "note": "By formal charges, its ions' shifts give a polarisation in µC/cm² of 1.3 in r²SCAN+rVV10, 1.3 in PBEsol and 1.3 in the LDA.", "r²SCAN+rVV10": 37.5, "PBEsol": 34.5, "LDA": 37.3}, {"member": "1 Nb for Hf", "note": "As the cell repeats, its added Nb and Y atoms form endless rows of sites under 4 Å apart.", "r²SCAN+rVV10": 25.7, "PBEsol": 23.0, "LDA": 27.4}, {"member": "1 Ta for Hf", "note": "As the cell repeats, its added Ta and Y atoms form endless rows of sites under 4 Å apart.", "r²SCAN+rVV10": 30.4, "PBEsol": 27.5, "LDA": 30.5}, {"member": "1 interstitial H", "note": "By formal charges, its ions' shifts give a polarisation in µC/cm² of 1.7 in r²SCAN+rVV10, 1.9 in PBEsol and 2.2 in the LDA. Its own record lists a doubt.", "r²SCAN+rVV10": 34.4, "PBEsol": 31.8, "LDA": 35.5}], "agreement": {"margin": 0.5, "all methods": {"on_each_member's_sign": {"agree": 4, "disagree": 0}, "on_each_pair's_order": {"agree": 6, "disagree": 0}}, "PBEsol against r²SCAN+rVV10": {"on_each_member's_sign": {"agree": 4, "disagree": 0}, "on_each_pair's_order": {"agree": 6, "disagree": 0}, "mean_difference": -2.8, "mean_absolute_difference_as_percent_of_the_mean_size": 8.7, "mean_absolute_difference_in_changes_between_members_as_percent_of_their_mean_size": 3.6}, "LDA against r²SCAN+rVV10": {"on_each_member's_sign": {"agree": 4, "disagree": 0}, "on_each_pair's_order": {"agree": 6, "disagree": 0}, "mean_difference": 0.675, "mean_absolute_difference_as_percent_of_the_mean_size": 2.4, "mean_absolute_difference_in_changes_between_members_as_percent_of_their_mean_size": 17.0}}}, {"quantity": "the permittivity between fields of ±1 MV/cm along the most polarisable axis", "methods_and_checks": ["DFT in VASP at 0 K, in small ordered cells, from structures that the learned potential PET-MAD proposed. Each functional has its own relaxations. For such cells it has no check against measurements. A doped cell is one arrangement in one shape of cell, either of which can decide the sign of a change."], "members": [{"member": "1 F for O", "r²SCAN+rVV10": 29.0, "PBEsol": 32.4, "LDA": 29.9}, {"member": "1 Nb for Hf", "note": "As the cell repeats, its added Nb and Y atoms form endless rows of sites under 4 Å apart.", "r²SCAN+rVV10": 44.2, "PBEsol": 49.7, "LDA": 41.7}, {"member": "1 Ta for Hf", "note": "As the cell repeats, its added Ta and Y atoms form endless rows of sites under 4 Å apart.", "r²SCAN+rVV10": 36.3, "PBEsol": 40.9, "LDA": 36.8}, {"member": "1 interstitial H", "note": "Its own record lists a doubt.", "r²SCAN+rVV10": 31.0, "PBEsol": 33.4, "LDA": 29.4}], "agreement": {"margin": 1.3, "all methods": {"on_each_member's_sign": {"agree": 4, "disagree": 0}, "on_each_pair's_order": {"agree": 5, "disagree": 0, "too_close_to_tell": 1}}, "PBEsol against r²SCAN+rVV10": {"on_each_member's_sign": {"agree": 4, "disagree": 0}, "on_each_pair's_order": {"agree": 5, "disagree": 0, "too_close_to_tell": 1}, "mean_difference": 3.97, "mean_absolute_difference_as_percent_of_the_mean_size": 11.3, "mean_absolute_difference_in_changes_between_members_as_percent_of_their_mean_size": 20.6}, "LDA against r²SCAN+rVV10": {"on_each_member's_sign": {"agree": 4, "disagree": 0}, "on_each_pair's_order": {"agree": 5, "disagree": 0, "too_close_to_tell": 1}, "mean_difference": -0.675, "mean_absolute_difference_as_percent_of_the_mean_size": 3.9, "mean_absolute_difference_in_changes_between_members_as_percent_of_their_mean_size": 24.2}}}, {"quantity": "the gap, in eV", "methods_and_checks": ["DFT in VASP at 0 K, in small ordered cells, from structures that the learned potential PET-MAD proposed. Each functional has its own relaxations, but for the hybrids and any G₀W₀, which are on the r²SCAN+rVV10 structures. Of the checks against measurements that bear on such cells, HSE06 passed 1 and missed none, as the members' records say. A doped cell is one arrangement in one shape of cell, either of which can decide the sign of a change."], "members": [{"member": "1 F for O", "r²SCAN+rVV10": 4.56, "PBEsol": 3.97, "LDA": 3.92, "HSE06": 5.68, "dielectric-dependent hybrid": 6.27}, {"member": "1 Nb for Hf", "note": "As the cell repeats, its added Nb and Y atoms form endless rows of sites under 4 Å apart.", "r²SCAN+rVV10": 3.36, "PBEsol": 2.91, "LDA": 2.88, "HSE06": 4.46, "dielectric-dependent hybrid": 4.95}, {"member": "1 Ta for Hf", "note": "As the cell repeats, its added Ta and Y atoms form endless rows of sites under 4 Å apart.", "r²SCAN+rVV10": 3.82, "PBEsol": 3.31, "LDA": 3.24, "HSE06": 4.92, "dielectric-dependent hybrid": 5.44}, {"member": "1 interstitial H", "note": "Its own record lists a doubt.", "r²SCAN+rVV10": 4.51, "PBEsol": 3.93, "LDA": 3.88, "HSE06": 5.63, "dielectric-dependent hybrid": 6.19}], "agreement": {"margin": 0.02, "all methods": {"on_each_member's_sign": {"agree": 4, "disagree": 0}, "on_each_pair's_order": {"agree": 6, "disagree": 0}}, "PBEsol against r²SCAN+rVV10": {"on_each_member's_sign": {"agree": 4, "disagree": 0}, "on_each_pair's_order": {"agree": 6, "disagree": 0}, "mean_difference": -0.532, "mean_absolute_difference_as_percent_of_the_mean_size": 13.1, "mean_absolute_difference_in_changes_between_members_as_percent_of_their_mean_size": 11.4}, "LDA against r²SCAN+rVV10": {"on_each_member's_sign": {"agree": 4, "disagree": 0}, "on_each_pair's_order": {"agree": 6, "disagree": 0}, "mean_difference": -0.582, "mean_absolute_difference_as_percent_of_the_mean_size": 14.3, "mean_absolute_difference_in_changes_between_members_as_percent_of_their_mean_size": 12.4}, "HSE06 against r²SCAN+rVV10": {"on_each_member's_sign": {"agree": 4, "disagree": 0}, "on_each_pair's_order": {"agree": 6, "disagree": 0}, "mean_difference": 1.11, "mean_absolute_difference_as_percent_of_the_mean_size": 27.3, "mean_absolute_difference_in_changes_between_members_as_percent_of_their_mean_size": 1.9}, "dielectric-dependent hybrid against r²SCAN+rVV10": {"on_each_member's_sign": {"agree": 4, "disagree": 0}, "on_each_pair's_order": {"agree": 6, "disagree": 0}, "mean_difference": 1.65, "mean_absolute_difference_as_percent_of_the_mean_size": 40.6, "mean_absolute_difference_in_changes_between_members_as_percent_of_their_mean_size": 9.8}}}]}